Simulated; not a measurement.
{"formula": "BaSrCu2Sb2", "space_group": "P-3m1", "property": "plasma frequency and Fermi velocity", "method": {"name": "r²SCAN+rVV10", "program": "The DFT code and BoltzTraP2 26.3.1", "known_error": "In our tests on 28 metals, its plasma frequencies missed the measured ones by 13% in the median and were mostly too high, most of all in the magnets Fe and FeSn, at 1.7 and 2.6 times the measured."}, "notes": ["BoltzTraP2 interpolated the bands from 396 irreducible k-points. The sums over the Fermi surface are at 300 K, without spin–orbit coupling. The plasma frequency is Drude's, unscreened. All electrons are taken to have one mean free path λ, which isn't calculated. Correlations that make electrons heavier are left out."], "caution": "Some of these results are doubtful; see the notes after them.", "values": {"plasma_frequency_eV": 0.64, "rms_fermi_velocity_1e5_m_per_s": 2.68, "resistivity_times_mean_free_path_1e-16_ohm_m2": 400, "lowest_plasma_frequency_eV": 0.3, "highest_plasma_frequency_eV": 0.76, "resistivity_times_mean_free_path_along_best_axis_1e-16_ohm_m2": 290, "resistivity_times_mean_free_path_along_worst_axis_1e-16_ohm_m2": null}, "structure": {"cell": {"a": 4.533, "c": 9.151}, "sites": [["Ba", "1a", 0, 0, 0], ["Sr", "1b", 0, 0, 0.5], ["Cu", "2d", "1/3", "2/3", 0.265], ["Sb", "2d", "1/3", "2/3", 0.7391]], "relaxed_in": "r²SCAN+rVV10", "starting_structure": "a calculated one from the Open Quantum Materials Database"}, "ground_state": {"method": "r²SCAN+rVV10", "program": "dft", "energy_above_hull_meV_per_atom": 0, "magnetic_order": "none"}, "notes_on_the_results": {"notes": ["The plasma frequency is 0.76 eV in the ab plane and 0.30 along c, with a root mean square of 0.64. On their own k-mesh, these sums have 0.060 states per eV and atom at the Fermi level.", "The resistivity times λ is 290 × 10⁻¹⁶ Ω m² in the ab plane and 1700 along c, with a harmonic mean of 400. A product of over 999 isn't given as a value, since it is only rough, and the k-mesh's noise can make it far too low.", "In this method it has few carriers, whose number rests on a slight overlap of the bands, so these figures are only rough.", "The remaining notes are on the crystal's structure and ground state.", "The ground state's bands, in r²SCAN+rVV10, touch or overlap only slightly, and that functional can close a real gap."]}, "run_times": {"this_property": ["r²SCAN+rVV10 single point with band energies (6 atoms, 375 k-points, bands at 58 k-points): 16 s on 4 vCPUs (AMD EPYC).", "r²SCAN+rVV10 single point with band energies, 4 runs (6 atoms, 375 k-points): from 9 s to 11 s (both of those: bands at 320 k-points) on 16 vCPUs (AMD EPYC), summing to 41 s.", "BoltzTraP2, band interpolation and Boltzmann transport, 3 runs (6 atoms, 6 bands): from 3 s (58 irreducible k-points) to 4 s (396 irreducible k-points) on 4 vCPUs (AMD EPYC), summing to 10 s.", "Together these used 13 vCPU-minutes."]}}